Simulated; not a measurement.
{"formula": "Mg3CrN4", "space_group": "Pmn2_1", "property": "Raman spectrum", "method": {"name": "harmonic modes at Γ, from force constants, Born charges and Raman tensors by perturbation theory in r²SCAN, with Placzek's formula for a powder's areas at 532 nm and 300 K, off resonance", "program": "The DFT code, with our own scripts for the modes, their symmetries and their areas", "known_error": "In our tests on 40 insulators, half of 110 measured Raman lines were met within 1.4%, and nine in ten within 7%; the line of largest area was the one that is measured strongest in 8 of 10 crystals (whose spectra we took from memory), and no efficiency was set against a measured one."}, "notes": ["Strongest means of largest area. Widths aren't calculated, and a narrow line may stand taller.", "Only a few kinds of bond are examined in naming a mode's motion, so it may also stretch others.", "Stability away from Γ wasn't calculated.", "The remaining notes are on the crystal's structure and ground state.", "The gap in r²SCAN is typically 20 to 30% too narrow, by our tests."], "caution": "Some of these results are doubtful; see the notes after them.", "values": {"lines_allowed_by_symmetry": 45, "strongest_line_cm-1": 875, "strongest_line_percent_of_area": 36, "strongest_line_efficiency_1e-9_per_cm_per_sr": 460, "total_efficiency_1e-9_per_cm_per_sr": 1300, "lines": [{"frequency_cm-1": 169, "symmetry": "A2", "area_percent_of_strongest": 4, "kinetic_energy_and_motion": "Mg 45%, N 31%, Cr 24%"}, {"frequency_cm-1": 176, "symmetry": "A2", "area_percent_of_strongest": 3, "kinetic_energy_and_motion": "Mg 63%, N 33%"}, {"frequency_cm-1": 195, "symmetry": "A1", "area_percent_of_strongest": 1, "kinetic_energy_and_motion": "Mg 59%, N 30%"}, {"frequency_cm-1": 231, "symmetry": "A1", "area_percent_of_strongest": 9, "kinetic_energy_and_motion": "Cr 40%, Mg 34%, N 27%; shifts CrN₄ groups"}, {"frequency_cm-1": 231, "symmetry": "B1", "area_percent_of_strongest": 8, "kinetic_energy_and_motion": "Mg 71%, N 29%"}, {"frequency_cm-1": 231, "symmetry": "B2", "area_percent_of_strongest": 11, "kinetic_energy_and_motion": "Mg 83%"}, {"frequency_cm-1": 232, "symmetry": "B2", "area_percent_of_strongest": "<1", "kinetic_energy_and_motion": "Cr 52%, N 30%, Mg 18%; shifts CrN₄ groups"}, {"frequency_cm-1": 240, "symmetry": "A2", "area_percent_of_strongest": "<1", "kinetic_energy_and_motion": "Mg 87%"}, {"frequency_cm-1": 279, "symmetry": "B1", "area_percent_of_strongest": "<1", "kinetic_energy_and_motion": "Mg 78%, N 16%"}, {"frequency_cm-1": 290, "symmetry": "A2", "area_percent_of_strongest": 6, "kinetic_energy_and_motion": "Mg 65%, N 21%"}, {"frequency_cm-1": 300, "symmetry": "A1", "area_percent_of_strongest": "<1", "kinetic_energy_and_motion": "Mg 94%"}, {"frequency_cm-1": 303, "symmetry": "B1", "area_percent_of_strongest": 4, "kinetic_energy_and_motion": "Mg 94%"}, {"frequency_cm-1": 312, "symmetry": "B2", "area_percent_of_strongest": "<1", "kinetic_energy_and_motion": "Mg 65%, N 34%"}, {"frequency_cm-1": 320, "symmetry": "A1", "area_percent_of_strongest": "<1", "kinetic_energy_and_motion": "Mg 60%, Cr 29%"}, {"frequency_cm-1": 343, "symmetry": "A2", "area_percent_of_strongest": "<1", "kinetic_energy_and_motion": "Mg 54%, Cr 27%, N 19%"}, {"frequency_cm-1": 346, "symmetry": "B2", "area_percent_of_strongest": "<1", "kinetic_energy_and_motion": "Mg 67%, Cr 21%"}, {"frequency_cm-1": 356, "symmetry": "B1", "area_percent_of_strongest": "<1", "kinetic_energy_and_motion": "Mg 58%, Cr 27%"}, {"frequency_cm-1": 373, "symmetry": "B2", "area_percent_of_strongest": 1, "kinetic_energy_and_motion": "Mg 76%, Cr 16%"}, {"frequency_cm-1": 375, "symmetry": "A1", "area_percent_of_strongest": 2, "kinetic_energy_and_motion": "Mg 84%"}, {"frequency_cm-1": 389, "symmetry": "A1", "area_percent_of_strongest": 6, "kinetic_energy_and_motion": "Mg 70%, N 19%"}, {"frequency_cm-1": 403, "symmetry": "B2", "area_percent_of_strongest": 1, "kinetic_energy_and_motion": "Mg 84%"}, {"frequency_cm-1": 434, "symmetry": "A2", "area_percent_of_strongest": "<1", "kinetic_energy_and_motion": "N 70%, Mg 29%; turns CrN₄ groups"}, {"frequency_cm-1": 453, "symmetry": "B2", "area_percent_of_strongest": 4, "kinetic_energy_and_motion": "N 61%, Mg 39%; stretches Mg–N"}, {"frequency_cm-1": 453, "symmetry": "B1", "area_percent_of_strongest": 4, "kinetic_energy_and_motion": "N 94%; turns CrN₄ groups"}, {"frequency_cm-1": 459, "symmetry": "A1", "area_percent_of_strongest": 3, "kinetic_energy_and_motion": "N 73%, Mg 27%; turns CrN₄ groups"}, {"frequency_cm-1": 472, "symmetry": "B1", "area_percent_of_strongest": "<1", "kinetic_energy_and_motion": "N 77%, Mg 23%; turns CrN₄ groups"}, {"frequency_cm-1": 476, "symmetry": "A2", "area_percent_of_strongest": 1, "kinetic_energy_and_motion": "N 73%, Mg 27%; turns CrN₄ groups"}, {"frequency_cm-1": 509, "symmetry": "A1", "area_percent_of_strongest": 6, "kinetic_energy_and_motion": "N 82%; bends CrN₄ groups"}, {"frequency_cm-1": 537, "symmetry": "B2", "area_percent_of_strongest": 4, "kinetic_energy_and_motion": "N 86%; bends CrN₄ groups"}, {"frequency_cm-1": 539, "symmetry": "A1", "area_percent_of_strongest": 2, "kinetic_energy_and_motion": "N 85%; bends CrN₄ groups"}, {"frequency_cm-1": 548, "symmetry": "B2", "area_percent_of_strongest": 11, "kinetic_energy_and_motion": "N 89%; bends CrN₄ groups"}, {"frequency_cm-1": 557, "symmetry": "B1", "area_percent_of_strongest": 6, "kinetic_energy_and_motion": "N 81%, Mg 17%; bends CrN₄ groups"}, {"frequency_cm-1": 563, "symmetry": "A2", "area_percent_of_strongest": 6, "kinetic_energy_and_motion": "N 84%, Mg 15%; bends CrN₄ groups"}, {"frequency_cm-1": 568, "symmetry": "B2", "area_percent_of_strongest": 2, "kinetic_energy_and_motion": "N 82%; bends CrN₄ groups"}, {"frequency_cm-1": 569, "symmetry": "A1", "area_percent_of_strongest": "<1", "kinetic_energy_and_motion": "N 86%; bends CrN₄ groups"}, {"frequency_cm-1": 594, "symmetry": "A2", "area_percent_of_strongest": "<1", "kinetic_energy_and_motion": "N 87%; bends CrN₄ groups"}, {"frequency_cm-1": 600, "symmetry": "B1", "area_percent_of_strongest": 23, "kinetic_energy_and_motion": "N 85%; bends CrN₄ groups"}, {"frequency_cm-1": 710, "symmetry": "B1", "area_percent_of_strongest": 1, "kinetic_energy_and_motion": "N 67%, Cr 33%; stretches Cr–N antisymmetrically"}, {"frequency_cm-1": 742, "symmetry": "A1", "area_percent_of_strongest": 2, "kinetic_energy_and_motion": "N 69%, Cr 31%; stretches Cr–N antisymmetrically"}, {"frequency_cm-1": 772, "symmetry": "A1", "area_percent_of_strongest": 10, "kinetic_energy_and_motion": "N 74%, Cr 25%; stretches Cr–N antisymmetrically"}, {"frequency_cm-1": 784, "symmetry": "A2", "area_percent_of_strongest": 13, "kinetic_energy_and_motion": "N 72%, Cr 28%; stretches Cr–N antisymmetrically"}, {"frequency_cm-1": 795, "symmetry": "B2", "area_percent_of_strongest": 2, "kinetic_energy_and_motion": "N 73%, Cr 26%; stretches Cr–N antisymmetrically"}, {"frequency_cm-1": 804, "symmetry": "B2", "area_percent_of_strongest": "<1", "kinetic_energy_and_motion": "N 76%, Cr 24%; stretches Cr–N antisymmetrically"}, {"frequency_cm-1": 875, "symmetry": "A1", "area_percent_of_strongest": 100, "kinetic_energy_and_motion": "N 99%; stretches Cr–N symmetrically"}, {"frequency_cm-1": 878, "symmetry": "B2", "area_percent_of_strongest": 20, "kinetic_energy_and_motion": "N 97%; stretches Cr–N symmetrically"}], "optical_modes_by_where_symmetry_allows_them": {"Raman": "10A2", "Raman and infrared": "13A1 + 9B1 + 13B2"}, "mean_electronic_permittivity": 5.43}, "structure": {"cell": {"a": 6.556, "b": 5.678, "c": 5.147}, "sites": [["Mg", "2a", 0, 0.1525, 0], ["Mg", "4b", 0.247, 0.3282, 0.4983], ["Cr", "2a", 0, 0.8259, 0.4885], ["N", "2a", 0, 0.1176, 0.5916], ["N", "2a", 0, 0.8214, 0.1561], ["N", "4b", 0.2215, 0.6821, 0.5934]], "relaxed_in": "r²SCAN", "starting_structure": "a calculated one from the Alexandria database"}, "ground_state": {"method": "r²SCAN", "program": "dft", "energy_above_hull_meV_per_atom": 0, "magnetic_order": "none"}, "notes_on_the_results": {"notes": ["In the vibration at 875 cm⁻¹, with the largest move of an atom taken as 0.1 Å, the first-order changes of length include +0.08 to +0.11 Å for Cr–N (1.71 to 1.75 Å long, and changing most at 1.71) and −0.04 to −0.03 Å for Mg–N (2.03 to 2.11 Å long, and changing most at 2.03).", "For the three strongest lines, the sites with at least 15% of the kinetic energy are: N3 (42%), N2 (35%) and N1 (23%) in the A1 line at 875 cm⁻¹; N2 (67%) and N3 (17%) in the B1 line at 600 cm⁻¹; N3 (39%), N2 (36%) and N1 (23%) in the B2 line at 878 cm⁻¹. An element's sites are numbered in the structure's order.", "With a least direct gap of only 2.17 eV in r²SCAN, the Raman strengths are rough, and in our test a gap of 1.2 eV gave ZnO the wrong strongest line. They grow fast as a gap narrows, so any error in the gap shows in them, and a laser of 2.33 eV that is near the real gap, or above it, gives other strengths, by resonance.", "Polar modes are given at their transverse frequencies, with only the Raman area that is scattered within about 15 cm⁻¹ of those. Their longitudinal and oblique waves scatter at other frequencies, up to 905 cm⁻¹, and are left out of the lines, the total and the shares."]}, "run_times": {"this_property": ["r²SCAN DFPT Γ-point phonons, permittivity and Born charges with their ground state (16 atoms, 72 k-points, further k-points of its own for the field's response): 35 s on 16 vCPUs (AMD EPYC).", "r²SCAN DFPT Raman tensors and χ⁽²⁾ with their ground state (16 atoms, 80 k-points, further k-points of its own for the field's response): 64 s on 16 vCPUs (AMD EPYC).", "Together these used 26 vCPU-minutes."]}}